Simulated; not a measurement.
{"material": "Ag(111) on W-ended W₂B(001) (CuAl₂ structure)", "family": "metal films on borides", "design": {"metal": "Ag(111)", "substrate": "W2B(001):W"}, "interface": "Ag(111) on W-ended W₂B(001) (CuAl₂ structure)", "metal_structure": "fcc", "model": "A clean film on a clean face, at 0 K. It is strained to a common cell with at least six of its atoms to a layer, and never to a smaller one or a multiple of that, even where the two lattices match, so it usually meets the face at many different sites. The work of adhesion is the work to part them, or twice the metal's surface energy if that is less. The contact angle follows from it by the Young–Dupré equation.", "method": "r²SCAN+rVV10 with PAW at 450 eV, in the DFT code. The learned potential PET-MAD searched for the face's reconstruction and the film's placing, and DFT relaxed the lowest that it found, with the ceramic's lower half held and the film's outer layers rigid. There is no dipole correction. Each material's crystal and surface energy, and an insulator's band edges, were calculated once beforehand, and aren't among this design's timed runs.", "check_against_measurements": {"summary": "The work of adhesion was compared with published wetting, mostly read at second hand (Samsonov 1973, Passerone 2006 and 2007, and others). Nearly all is of liquid drops, whose works were divided by 0.78, the median ratio of the liquids' measured tensions to the calculated surface energies. On 18 pairs, changes were 1.21 J/m² off, against 1.36 for predicting none. All 18 were calculated to wet fully, though 13 were measured at over 90°, perhaps on oxidised faces. Each value is then twice the metal's surface energy, whatever the substrate. With one disputed pair, Cu on TiB₂, the method is no better than predicting no change. The height is unchecked. Those pairs are all on TiB₂, ZrB₂ and HfB₂, so the other borides are unchecked, as are films of Sb, Bi and compounds.", "properties": {"work of adhesion": {"bar": "missed, with an error in a change of 1.21 J/m² where at most 0.45 was allowed, and 55% of signs right where 80% were needed", "least_change_taken_as_resolved": "1.3 J/m²"}}}, "warnings": ["This face's ending names its highest atoms, or an ionic crystal's highest cation, which needn't make up its whole outer plane."], "work_of_adhesion_J_per_m2": 2.48, "work_to_part_J_per_m2": 3.22, "work_to_part_before_sides_relax_J_per_m2": 3.34, "work_to_part_by_PET_MAD_J_per_m2": 2.78, "given_back_as_sides_relax_J_per_m2": {"film": 0.04, "ceramic": 0.07}, "contact_angle_degrees": 0, "metal_surface_energy_J_per_m2": 1.24, "ceramic_surface_energy_mean_of_both_faces_J_per_m2": 3.58, "first_layer_above_highest_ceramic_atom_angstrom": 2.39, "first_layer_to_nearest_ceramic_atom": {"Ag–W": {"least_angstrom": 2.74, "mean_angstrom": 2.81, "film_atoms": 13, "film_atoms_near_the_least": 13, "near_means_within_angstrom": 0.35}, "Ag–B": {"least_angstrom": 3.51, "mean_angstrom": 3.83, "film_atoms": 13, "film_atoms_near_the_least": 7, "near_means_within_angstrom": 0.35}}, "in_the_top_angstrom_of_a_cell_of_the_bare_face": "4 W and 1 B", "area_angstrom2": 92.4, "film_principal_strains": [0.0534, -0.0614], "angle_as_laid_between_film_shortest_in_plane_bond_and_face_shortest_repeat_degrees": 8.1, "k_mesh": [4, 2, 1], "crystals": ["W₂B is indexed in I4/mcm, with a = 5.551 Å, c = 4.748 Å, as DFT relaxed it. It started from the Crystallography Open Database's entry 1511333, which PET-MAD relaxed first."], "structure_relaxed_by_PET_MAD": {"cell_angstrom": [[5.551, 5.551, 0.0], [-5.551, 11.102, 0.0], [0.0, 0.0, 28.424]], "elements": ["W", "W", "W", "W", "W", "W", "W", "W", "W", "W", "W", "W", "B", "B", "B", "B", "B", "B", "W", "W", "W", "W", "W", "W", "W", "W", "W", "W", "W", "W", "B", "B", "B", "B", "B", "B", "W", "W", "W", "W", "W", "W", "W", "W", "W", "W", "W", "W", "B", "B", "B", "B", "B", "B", "W", "W", "W", "W", "W", "W", "W", "W", "W", "W", "W", "W", "B", "B", "B", "B", "B", "B", "Ag", "Ag", "Ag", "Ag", "Ag", "Ag", "Ag", "Ag", "Ag", "Ag", "Ag", "Ag", "Ag", "Ag", "Ag", "Ag", "Ag", "Ag", "Ag", "Ag", "Ag", "Ag", "Ag", "Ag", "Ag", "Ag", "Ag", "Ag", "Ag", "Ag", "Ag", "Ag", "Ag", "Ag", "Ag", "Ag", "Ag", "Ag", "Ag", "Ag", "Ag", "Ag", "Ag", "Ag", "Ag", "Ag", "Ag", "Ag", "Ag", "Ag", "Ag", "Ag"], "positions_angstrom": [[-0.974, 9.285, 13.315], [-0.908, 14.892, 13.356], [-1.058, 3.697, 13.336], [0.943, 12.858, 13.35], [0.942, 1.812, 13.324], [1.05, 7.413, 13.317], [-3.761, 10.169, 13.347], [1.774, 4.472, 13.351], [1.9, 10.118, 13.297], [-1.796, 6.629, 13.337], [-1.776, 12.044, 13.354], [3.614, 6.505, 13.318], [-2.809, 8.362, 12.24], [-2.749, 13.845, 12.289], [2.779, 8.318, 12.065], [-0.028, 16.675, 12.247], [-0.006, 5.548, 12.363], [0.023, 11.078, 12.249], [1.823, 12.06, 10.995], [-3.726, 12.05, 10.998], [1.809, 6.469, 10.985], [-1.825, 10.165, 10.992], [3.728, 4.588, 11.007], [-1.807, 4.627, 10.993], [-0.944, 7.373, 10.996], [-0.957, 12.93, 11.007], [4.608, 7.363, 10.982], [-4.604, 9.28, 11.0], [0.942, 3.725, 11.002], [0.934, 9.285, 10.974], [0.002, -0.009, 9.772], [0.0, 5.549, 9.746], [-0.001, 11.113, 9.77], [-2.771, 8.327, 9.785], [2.77, 2.774, 9.777], [2.775, 8.324, 9.838], [-0.943, 9.269, 8.586], [-0.943, 14.82, 8.586], [-0.943, 3.718, 8.586], [0.943, 12.934, 8.586], [0.943, 1.833, 8.586], [0.943, 7.384, 8.586], [-3.718, 10.159, 8.586], [1.833, 4.608, 8.586], [1.833, 10.159, 8.586], [-1.833, 6.494, 8.586], [-1.833, 12.044, 8.586], [3.718, 6.494, 8.586], [-2.776, 8.326, 7.439], [2.775, 2.775, 7.439], [2.775, 8.326, 7.439], [0.0, 0.0, 7.448], [0.0, 5.551, 7.448], [0.0, 11.102, 7.448], [1.818, 12.063, 6.24], [-3.732, 12.063, 6.24], [1.818, 6.512, 6.24], [-1.818, 10.14, 6.24], [3.733, 4.589, 6.24], [-1.818, 4.589, 6.24], [-0.961, 7.369, 6.24], [-0.961, 12.92, 6.24], [4.59, 7.369, 6.24], [-4.589, 9.283, 6.24], [0.961, 3.732, 6.24], [0.961, 9.283, 6.24], [-5.551, 11.101, 5.51], [0.0, 5.55, 5.51], [0.0, 11.101, 5.51], [-2.775, 8.326, 5.5], [-2.775, 13.877, 5.5], [2.776, 8.326, 5.5], [-0.617, 12.846, 15.817], [-1.911, 10.214, 15.804], [2.411, 13.196, 15.754], [0.957, 10.642, 15.812], [-2.29, 14.992, 15.822], [-3.513, 12.342, 15.821], [0.661, 15.311, 15.851], [-3.992, 17.077, 15.806], [-5.182, 14.524, 15.794], [-0.864, 17.55, 15.84], [-5.838, 19.078, 15.778], [-1.57, 22.017, 15.808], [-2.801, 19.547, 15.574], [0.793, 13.633, 18.195], [-0.519, 11.069, 18.204], [-1.798, 8.496, 18.183], [2.462, 11.477, 18.168], [-0.908, 15.792, 18.205], [-2.192, 13.233, 18.198], [-3.48, 10.655, 18.201], [-2.627, 17.915, 18.161], [-3.902, 15.366, 18.202], [0.391, 18.358, 18.215], [-4.365, 20.013, 18.112], [-5.658, 17.449, 18.159], [-1.38, 20.432, 18.145], [2.166, 14.486, 20.571], [0.884, 11.924, 20.571], [-0.396, 9.362, 20.571], [-1.677, 6.8, 20.571], [0.458, 16.62, 20.571], [-0.823, 14.059, 20.571], [-2.104, 11.497, 20.571], [-1.25, 18.755, 20.571], [-2.531, 16.194, 20.571], [-3.812, 13.632, 20.571], [-2.958, 20.89, 20.571], [-4.239, 18.328, 20.571], [-5.52, 15.766, 20.571], [-0.681, 12.493, 22.924], [-1.962, 9.931, 22.924], [2.308, 12.92, 22.924], [1.027, 10.358, 22.924], [-2.389, 14.628, 22.924], [-3.67, 12.066, 22.924], [0.6, 15.055, 22.924], [-4.097, 16.763, 22.924], [-5.378, 14.201, 22.924], [-1.108, 17.19, 22.924], [-5.805, 18.898, 22.924], [-1.535, 21.887, 22.924], [-2.816, 19.325, 22.924]]}, "structure_relaxed_by_DFT": {"cell_angstrom": [[5.551, 5.551, 0.0], [-5.551, 11.102, 0.0], [0.0, 0.0, 28.424]], "elements": ["W", "W", "W", "W", "W", "W", "W", "W", "W", "W", "W", "W", "B", "B", "B", "B", "B", "B", "W", "W", "W", "W", "W", "W", "W", "W", "W", "W", "W", "W", "B", "B", "B", "B", "B", "B", "W", "W", "W", "W", "W", "W", "W", "W", "W", "W", "W", "W", "B", "B", "B", "B", "B", "B", "W", "W", "W", "W", "W", "W", "W", "W", "W", "W", "W", "W", "B", "B", "B", "B", "B", "B", "Ag", "Ag", "Ag", "Ag", "Ag", "Ag", "Ag", "Ag", "Ag", "Ag", "Ag", "Ag", "Ag", "Ag", "Ag", "Ag", "Ag", "Ag", "Ag", "Ag", "Ag", "Ag", "Ag", "Ag", "Ag", "Ag", "Ag", "Ag", "Ag", "Ag", "Ag", "Ag", "Ag", "Ag", "Ag", "Ag", "Ag", "Ag", "Ag", "Ag", "Ag", "Ag", "Ag", "Ag", "Ag", "Ag", "Ag", "Ag", "Ag", "Ag", "Ag", "Ag"], "positions_angstrom": [[-0.931, 9.291, 13.277], [-0.869, 14.888, 13.33], [-1.098, 3.681, 13.323], [0.89, 12.832, 13.329], [0.902, 1.852, 13.272], [1.091, 7.442, 13.306], [-3.759, 10.217, 13.325], [1.829, 4.452, 13.346], [1.95, 10.191, 13.214], [-1.808, 6.656, 13.336], [-1.77, 12.003, 13.329], [3.583, 6.473, 13.258], [-2.82, 8.375, 12.249], [-2.73, 13.834, 12.249], [2.779, 8.326, 11.998], [-0.02, 16.675, 12.178], [0.005, 5.55, 12.391], [0.016, 11.084, 12.139], [1.835, 12.067, 10.966], [-3.715, 12.051, 10.975], [1.795, 6.464, 10.964], [-1.835, 10.157, 10.966], [3.722, 4.593, 10.977], [-1.79, 4.638, 10.964], [-0.94, 7.369, 10.982], [-0.958, 12.946, 10.978], [4.619, 7.363, 10.961], [-4.594, 9.264, 10.983], [0.94, 3.738, 10.984], [0.934, 9.285, 10.947], [0.004, -0.012, 9.8], [0.001, 5.552, 9.738], [-0.002, 11.117, 9.804], [-2.765, 8.33, 9.78], [2.764, 2.776, 9.785], [2.779, 8.325, 9.852], [-0.943, 9.269, 8.586], [-0.943, 14.82, 8.586], [-0.943, 3.718, 8.586], [0.943, 12.934, 8.586], [0.943, 1.833, 8.586], [0.943, 7.384, 8.586], [-3.718, 10.159, 8.586], [1.833, 4.608, 8.586], [1.833, 10.159, 8.586], [-1.833, 6.494, 8.586], [-1.833, 12.044, 8.586], [3.718, 6.494, 8.586], [-2.776, 8.326, 7.439], [2.775, 2.775, 7.439], [2.775, 8.326, 7.439], [0.0, 0.0, 7.448], [0.0, 5.551, 7.448], [0.0, 11.102, 7.448], [1.818, 12.063, 6.24], [-3.732, 12.063, 6.24], [1.818, 6.512, 6.24], [-1.818, 10.14, 6.24], [3.733, 4.589, 6.24], [-1.818, 4.589, 6.24], [-0.961, 7.369, 6.24], [-0.961, 12.92, 6.24], [4.59, 7.369, 6.24], [-4.589, 9.283, 6.24], [0.961, 3.732, 6.24], [0.961, 9.283, 6.24], [-5.551, 11.101, 5.51], [0.0, 5.55, 5.51], [0.0, 11.101, 5.51], [-2.775, 8.326, 5.5], [-2.775, 13.877, 5.5], [2.776, 8.326, 5.5], [-0.628, 12.831, 15.77], [-1.945, 10.184, 15.743], [2.373, 13.172, 15.716], [0.903, 10.609, 15.709], [-2.289, 14.993, 15.784], [-3.503, 12.36, 15.74], [0.645, 15.315, 15.801], [-4.008, 17.082, 15.757], [-5.171, 14.535, 15.738], [-0.851, 17.553, 15.761], [-5.883, 19.046, 15.724], [-1.576, 21.999, 15.766], [-2.821, 19.546, 15.508], [0.781, 13.613, 18.123], [-0.526, 11.045, 18.123], [-1.809, 8.476, 18.116], [2.444, 11.451, 18.094], [-0.913, 15.774, 18.145], [-2.202, 13.211, 18.131], [-3.487, 10.636, 18.119], [-2.626, 17.896, 18.077], [-3.907, 15.351, 18.136], [0.392, 18.343, 18.133], [-4.37, 19.988, 18.024], [-5.668, 17.428, 18.101], [-1.39, 20.403, 18.073], [2.167, 14.454, 20.467], [0.886, 11.892, 20.467], [-0.395, 9.33, 20.467], [-1.676, 6.768, 20.467], [0.459, 16.589, 20.467], [-0.822, 14.027, 20.467], [-2.103, 11.465, 20.467], [-1.249, 18.724, 20.467], [-2.53, 16.162, 20.467], [-3.811, 13.6, 20.467], [-2.957, 20.859, 20.467], [-4.238, 18.297, 20.467], [-5.519, 15.735, 20.467], [-0.68, 12.462, 22.82], [-1.961, 9.9, 22.82], [2.309, 12.889, 22.82], [1.028, 10.327, 22.82], [-2.388, 14.597, 22.82], [-3.669, 12.035, 22.82], [0.601, 15.024, 22.82], [-4.096, 16.732, 22.82], [-5.376, 14.17, 22.82], [-1.107, 17.158, 22.82], [-5.804, 18.866, 22.82], [-1.534, 21.855, 22.82], [-2.815, 19.293, 22.82]]}, "work_of_adhesion_is_capped": "The calculated work to part is larger than the metal's own work of cohesion, so the work of adhesion is the latter. The work to part is the interface's, and a margin of under about 0.1 J/m² doesn't settle which would break first.", "run_times": ["search of a film's placings with PET-MAD (124 atoms): 100 s on 16 vCPUs (AMD EPYC).", "r²SCAN+rVV10 relaxation of a slab, 5 runs (52 to 124 atoms): 62 to 435 s each on 16 vCPUs (AMD EPYC, Intel Xeon)."]}